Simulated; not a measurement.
{"material": "amorphous SiO₂/largely crystalline HfO₂ with an oxide layer of 50% P and 50% Y", "family": "dipole layers between amorphous silica and largely crystalline hafnia", "design": {"dopant": "P", "codopant": "Y", "share": 50}, "added_cations_1e14_per_cm2": {"P": 3.63, "Y": 3.63}, "method": "Learned potentials made this structure. NEP89 quenched the two films, and PET-MAD relaxed them, and then, with every mass set to 25 u, melted the middle of the stack at 5000 K, held it at 3200 K for 4.5 ps, cooled it to 1400 K in 9 ps and then to 100 K, and relaxed it. r²SCAN at 500 eV (PAW, Γ point, dipole correction) then relaxed it for up to 12 steps, towards 0.12 eV/Å. Atoms tagged 0 stayed where the potentials put them, and those tagged 2 moved as one body. A threshold shift is the vacuum step of a blank, which is the same stack with a layer of HfO₂, less this stack's. In trials with P alone, no chain of bonds joined the silica to the hafnia in 3 of 16 cells. The shift of such a cell is that of two separate faces with the oxide between them, and not of a bonded gate stack.", "check_against_measurements": "This method missed its check: for six elements, differences between mean shifts were 0.32 V off, where 0.25 was allowed and predicting no change gives 0.44. That supports a large change's direction, and not its size. The other quantities are unchecked. No measured shift was compared for P. Measured with Y alone, in other stacks: −0.14 V for 0.1 nm of its oxide, and −0.22 V for 0.7 nm (Zheng et al., IEEE Transactions on Electron Devices, 2022).", "limits": "There is no silicon channel, gate metal or fixed charge, and the layer was put at the interface by hand. The potentials have no explicit long-range electrostatics. PET-MAD's energies favour large dipoles more than r²SCAN's do, so it probably exaggerates differences between layers. The slab's free faces can set its gap.", "note": "This is one small glass. Its step scatters by about 0.8 V from glass to glass, so only the mean of many is a prediction. A state's shares are as the DFT code divides it among the atoms, and another division would give other shares.", "caution": "Some of these results are doubtful; see the notes after them.", "zero_of_the_shifts": "The blank only adds HfO₂ to HfO₂, which should shift nothing, yet its vacuum step lies 0.26 ± 0.05 V from that of the stack with no layer, for an unknown cause. So the zero of these shifts is unsure by about that much, and those from the blank were mostly more negative than the measured ones.", "threshold_shift_of_all_cells_V": {"mean": -0.352, "standard_error": 0.103, "cells": 126, "mean_from_the_stack_with_no_layer": -0.091}, "r2SCAN": {"vacuum_step_hafnia_less_silica_eV": -0.953, "slab_gap_eV": 4.418, "highest_filled_state_shares": {"O": 0.95, "Si": 0.0, "Hf": 0.05, "Y": 0.0, "P": 0.0}, "lowest_empty_state_shares": {"O": 0.4, "Si": 0.0, "Hf": 0.59, "Y": 0.01, "P": 0.0}, "threshold_shift_V": -0.023, "largest_force_left_eV_per_angstrom": 0.061, "dopants": {"P": {"effective_coordination_number": 3.93, "oxygen_bond_angstrom": 1.536, "share_of_its_oxygens_on_Si": 0.19, "share_of_its_oxygens_on_Hf": 0.62}, "Y": {"effective_coordination_number": 5.64, "oxygen_bond_angstrom": 2.288, "share_of_its_oxygens_on_Si": 0.16, "share_of_its_oxygens_on_Hf": 0.74}}, "Si_O_Si_bridges": 44, "oxygens_on_one_Si": 8, "O_O_bonds": 0}, "structure_from_the_learned_potentials": {"cell_angstrom": [10.5, 10.5, 30.0], "elements": "O O O O O O Si O Si Si Si O O O O O Si Si Si O O O O O O Si Si Si O O O Si O O O O Si O O O O Si O O O O Si Si O O Si Si O O Si O O O O O Si Si Si Si O O O Si O O O Si O O Hf O O Hf O Hf O O O Hf O Hf O O O O Hf O Hf Hf Hf Hf O O O O O O Hf O O O Hf O Hf O O O O Hf O O Hf Hf O O O Hf O O Hf O Hf O O O Hf Hf O O O Hf Hf O O O O Hf O O O Y P O O O O O O Y O O Y O O P P Y O P O O O O", "tags": "101110011011010001010010011000100001011110010000100011110011111001010101211122122221221112212111211211222111121122221212211221122111221221112221111111111111111111111111", "positions_angstrom": [[8.017, 2.39, 10.25], [5.072, 6.774, 6.605], [4.019, 6.258, 10.652], [7.71, 4.764, 11.541], [0.353, 8.726, 12.594], [7.881, 7.636, 6.268], [1.552, 8.604, 6.611], [5.809, 8.734, 10.837], [4.781, 5.226, 9.681], [4.148, 9.952, 6.443], [9.941, 1.74, 13.376], [4.085, 5.669, 15.639], [2.979, 3.093, 6.512], [3.758, 2.227, 12.451], [3.766, 5.393, 8.335], [9.77, 1.144, 8.7], [4.413, 2.364, 6.744], [4.651, 8.672, 11.986], [8.202, 1.289, 9.104], [4.669, 3.87, 10.603], [1.189, 4.68, 8.094], [5.832, 3.13, 6.436], [2.019, 0.276, 12.313], [2.469, 7.542, 7.475], [9.342, 5.638, 5.547], [2.568, 6.891, 11.004], [3.52, 0.712, 11.983], [9.357, 4.074, 5.994], [6.7, 7.83, 8.46], [0.802, 9.751, 7.474], [1.333, 6.484, 9.972], [0.252, 5.694, 8.955], [4.373, 0.968, 5.896], [9.897, 6.681, 7.955], [2.63, 5.498, 6.012], [8.006, 7.377, 10.48], [3.447, 0.871, 8.897], [7.683, 1.486, 16.182], [0.652, 9.912, 10.131], [6.409, 5.45, 9.464], [5.599, 7.628, 17.203], [7.42, 2.819, 6.716], [1.883, 1.278, 8.714], [6.347, 2.623, 12.215], [0.444, 3.66, 5.906], [4.423, 2.023, 8.332], [1.805, 4.212, 6.638], [0.62, 0.262, 8.713], [0.781, 2.526, 13.949], [3.784, 10.035, 8.036], [9.432, 7.019, 6.415], [6.34, 7.835, 6.882], [4.545, 10.174, 12.655], [9.422, 5.199, 9.803], [7.086, 8.636, 9.843], [2.071, 6.432, 12.488], [8.34, 2.939, 5.308], [7.462, 1.465, 7.649], [3.147, 8.42, 11.255], [3.819, 0.634, 10.41], [4.89, 3.33, 12.127], [7.896, 5.747, 10.241], [4.399, 4.229, 14.948], [3.541, 6.37, 7.06], [8.438, 3.956, 7.392], [7.707, 10.176, 9.59], [2.795, 9.296, 5.738], [7.778, 3.148, 11.69], [5.598, 9.187, 6.318], [10.097, 0.743, 12.124], [0.24, 7.899, 5.871], [0.673, 10.077, 11.751], [7.674, 3.111, 22.674], [3.056, 3.246, 14.89], [2.466, 6.476, 20.519], [9.411, 0.75, 14.568], [7.673, 10.112, 22.675], [3.835, 1.358, 23.171], [0.761, 0.006, 19.482], [1.17, 6.607, 24.266], [7.718, 1.36, 24.631], [10.202, 6.609, 22.872], [10.201, 3.108, 22.874], [7.458, 3.103, 20.453], [2.465, 4.857, 24.642], [1.17, 3.107, 24.267], [6.404, 8.546, 20.679], [3.413, 1.264, 20.928], [8.858, 1.484, 20.895], [7.717, 4.859, 24.63], [6.424, 3.106, 24.261], [8.385, 4.869, 20.95], [9.087, 4.858, 23.159], [9.778, 1.372, 19.009], [4.069, 2.98, 19.961], [7.291, 10.318, 20.608], [0.024, 1.357, 24.687], [8.928, 8.376, 21.126], [7.196, 5.352, 17.226], [5.278, 1.356, 24.692], [0.636, 2.761, 19.184], [0.996, 5.583, 19.668], [1.17, 10.106, 24.267], [0.023, 4.858, 24.688], [2.424, 6.611, 22.685], [5.819, 3.722, 19.394], [1.225, 4.285, 18.195], [8.715, 7.174, 18.916], [1.0, 7.304, 13.819], [10.2, 10.107, 22.876], [9.961, 0.716, 16.975], [1.25, 8.219, 20.537], [4.948, 10.107, 22.879], [6.424, 6.606, 24.26], [2.465, 1.36, 24.644], [5.277, 8.356, 24.692], [5.003, 8.105, 19.262], [9.088, 1.358, 23.159], [3.203, 3.989, 18.435], [2.422, 3.112, 22.684], [7.675, 6.611, 22.674], [7.673, 6.758, 20.572], [0.224, 8.475, 17.534], [2.465, 8.36, 24.641], [3.837, 8.357, 23.17], [8.277, 2.798, 18.542], [10.126, 8.601, 19.387], [5.277, 4.857, 24.692], [7.716, 8.359, 24.629], [8.622, 10.088, 19.106], [2.386, 10.003, 20.601], [7.485, 3.506, 16.704], [0.023, 8.356, 24.689], [4.948, 3.107, 22.879], [3.492, 6.805, 18.819], [6.424, 10.106, 24.261], [9.088, 8.357, 23.159], [3.727, 8.403, 20.976], [6.222, 1.482, 20.693], [5.996, 6.386, 19.576], [4.949, 6.606, 22.878], [3.835, 4.857, 23.171], [2.422, 10.113, 22.685], [3.629, 4.762, 21.013], [1.109, 3.168, 16.384], [7.896, 7.505, 16.98], [1.748, 2.47, 15.213], [4.818, 4.374, 13.382], [8.959, 4.136, 15.467], [4.258, 1.57, 18.188], [8.886, 2.82, 12.828], [5.56, 3.599, 15.936], [9.099, 6.703, 15.314], [4.352, 7.892, 15.309], [5.729, 10.039, 18.607], [3.293, 9.764, 18.683], [5.019, 5.353, 17.817], [8.28, 9.54, 16.019], [2.139, 8.228, 15.146], [4.456, 0.107, 17.921], [9.866, 5.396, 15.601], [1.642, 9.789, 16.775], [4.206, 10.074, 16.505], [8.779, 0.456, 15.978], [10.419, 5.422, 17.029], [2.014, 1.013, 15.474], [0.488, 5.435, 14.547], [4.915, 7.755, 13.275]]}, "structure_after_r2SCAN": {"cell_angstrom": [10.5, 10.5, 30.0], "elements": "O O O O O O Si O Si Si Si O O O O O Si Si Si O O O O O O Si Si Si O O O Si O O O O Si O O O O Si O O O O Si Si O O Si Si O O Si O O O O O Si Si Si Si O O O Si O O O Si O O Hf O O Hf O Hf O O O Hf O Hf O O O O Hf O Hf Hf Hf Hf O O O O O O Hf O O O Hf O Hf O O O O Hf O O Hf Hf O O O Hf O O Hf O Hf O O O Hf Hf O O O Hf Hf O O O O Hf O O O Y P O O O O O O Y O O Y O O P P Y O P O O O O", "tags": "101110011011010001010010011000100001011110010000100011110011111001010101211122122221221112212111211211222111121122221212211221122111221221112221111111111111111111111111", "positions_angstrom": [[7.861, 2.434, 10.163], [5.072, 6.774, 6.605], [3.954, 6.186, 10.701], [7.605, 4.808, 11.503], [0.045, 8.766, 12.429], [7.881, 7.636, 6.268], [1.552, 8.604, 6.611], [5.8, 8.816, 10.79], [4.731, 5.216, 9.677], [4.148, 9.952, 6.443], [9.733, 1.703, 13.076], [3.6, 5.868, 15.269], [2.979, 3.093, 6.512], [3.593, 2.174, 12.399], [3.766, 5.393, 8.335], [9.77, 1.144, 8.7], [4.413, 2.364, 6.744], [4.622, 8.654, 11.896], [8.202, 1.289, 9.104], [4.542, 3.793, 10.458], [1.189, 4.68, 8.094], [5.832, 3.13, 6.436], [1.884, 0.184, 12.272], [2.469, 7.542, 7.475], [9.342, 5.638, 5.547], [2.524, 6.899, 11.003], [3.387, 0.646, 11.966], [9.357, 4.074, 5.994], [6.7, 7.83, 8.46], [0.802, 9.751, 7.474], [1.316, 6.484, 9.949], [0.252, 5.694, 8.955], [4.373, 0.968, 5.896], [9.897, 6.681, 7.955], [2.63, 5.498, 6.012], [7.978, 7.391, 10.478], [3.447, 0.871, 8.897], [7.289, 1.778, 15.414], [0.662, 9.816, 10.035], [6.353, 5.467, 9.449], [5.161, 7.848, 16.813], [7.42, 2.819, 6.716], [1.883, 1.278, 8.714], [6.154, 2.691, 12.157], [0.444, 3.66, 5.906], [4.423, 2.023, 8.332], [1.805, 4.212, 6.638], [0.62, 0.262, 8.713], [0.536, 2.502, 13.649], [3.784, 10.035, 8.036], [9.432, 7.019, 6.415], [6.34, 7.835, 6.882], [4.391, 10.105, 12.678], [9.39, 5.217, 9.793], [7.09, 8.656, 9.828], [1.929, 6.593, 12.477], [8.34, 2.939, 5.308], [7.462, 1.465, 7.649], [3.152, 8.418, 11.119], [3.786, 0.592, 10.412], [4.667, 3.311, 12.005], [7.855, 5.769, 10.209], [3.924, 4.412, 14.648], [3.541, 6.37, 7.06], [8.438, 3.956, 7.392], [7.732, 10.18, 9.582], [2.795, 9.296, 5.738], [7.573, 3.193, 11.589], [5.598, 9.187, 6.318], [10.001, 0.809, 11.776], [0.24, 7.899, 5.871], [0.538, 10.063, 11.623], [6.996, 3.336, 22.153], [2.624, 3.392, 14.671], [1.891, 6.709, 19.995], [9.149, 0.627, 14.159], [6.995, 10.337, 22.154], [3.157, 1.583, 22.65], [0.21, 0.149, 18.8], [0.492, 6.832, 23.745], [7.039, 1.585, 24.11], [9.524, 6.834, 22.351], [9.523, 3.333, 22.353], [6.879, 3.331, 19.952], [1.786, 5.082, 24.121], [0.492, 3.332, 23.746], [5.801, 8.747, 20.211], [2.78, 1.472, 20.413], [8.209, 1.688, 20.389], [7.039, 5.084, 24.108], [5.746, 3.331, 23.74], [7.782, 5.082, 20.446], [8.409, 5.083, 22.638], [9.182, 1.557, 18.536], [3.542, 3.181, 19.514], [6.591, 10.564, 20.081], [-0.654, 1.582, 24.166], [8.309, 8.567, 20.617], [6.733, 5.583, 16.669], [4.6, 1.581, 24.171], [0.016, 2.951, 18.84], [0.395, 5.831, 19.188], [0.492, 10.331, 23.746], [-0.655, 5.083, 24.167], [1.746, 6.836, 22.164], [5.27, 3.982, 18.924], [0.658, 4.438, 17.827], [8.085, 7.342, 18.439], [0.606, 7.351, 13.685], [9.522, 10.332, 22.355], [9.346, 0.881, 16.543], [0.646, 8.451, 19.983], [4.27, 10.332, 22.358], [5.746, 6.831, 23.739], [1.787, 1.585, 24.122], [4.599, 8.581, 24.171], [4.453, 8.322, 18.747], [8.409, 1.582, 22.638], [2.629, 4.184, 18.008], [1.744, 3.337, 22.163], [6.997, 6.836, 22.153], [7.034, 6.958, 20.079], [-0.658, 8.615, 16.973], [1.787, 8.584, 24.12], [3.158, 8.582, 22.648], [7.702, 2.965, 18.009], [9.454, 8.782, 18.927], [4.599, 5.082, 24.171], [7.038, 8.584, 24.108], [8.015, 10.298, 18.662], [1.798, 10.212, 20.061], [7.015, 3.726, 16.199], [-0.655, 8.581, 24.168], [4.27, 3.332, 22.358], [2.909, 7.057, 18.289], [5.746, 10.331, 23.74], [8.41, 8.582, 22.638], [3.107, 8.65, 20.452], [5.559, 1.772, 20.216], [5.342, 6.573, 19.165], [4.271, 6.831, 22.356], [3.157, 5.082, 22.65], [1.744, 10.338, 22.164], [3.021, 4.997, 20.511], [0.563, 3.288, 16.047], [7.646, 7.658, 16.392], [1.359, 2.574, 14.988], [4.438, 4.465, 13.114], [8.466, 4.366, 14.905], [3.75, 1.823, 17.742], [8.678, 2.802, 12.669], [5.056, 3.769, 15.652], [9.016, 6.89, 14.673], [3.963, 8.177, 14.992], [5.175, 10.315, 18.28], [2.756, 10.002, 18.114], [4.52, 5.556, 17.376], [7.592, 9.77, 15.548], [1.679, 8.371, 14.976], [3.973, 0.373, 17.448], [9.52, 5.463, 15.11], [0.944, 9.912, 16.486], [3.98, 10.35, 16.034], [8.252, 0.612, 15.458], [9.832, 5.548, 16.611], [1.649, 1.15, 15.375], [0.267, 5.342, 14.232], [4.904, 7.701, 13.142]]}, "notes_on_the_results": {"known_limit": "The melt's height was fixed by an assumed volume for each oxide, mostly near its crystal's, so the added thickness largely repeats that input, and says little about which volumes suit a glass. Also, the blank's own HfO₂ opens about two Si–O–Si bridges a cell, and leaves about four more oxygens on one Si, so a gain in bridges against the blank needn't mean that a layer makes any. "}, "run_times": ["melt and quench of 2 cells with the learned potential PET-MAD, 64 runs (168 atoms): 2,067 to 4,628 s each on 4 vCPUs (AMD EPYC, Intel Xeon).", "r²SCAN relaxation, 128 runs (168 atoms): 126 to 1,154 s each on 16 vCPUs (AMD EPYC, Intel Xeon).", "HSE06 single point, 4 runs (168 atoms): 426 to 1,003 s each on 16 vCPUs (AMD EPYC, Intel Xeon)."]}